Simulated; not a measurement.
{"material": "amorphous Al₈₀Sc₁₂La₈ oxide", "nominal_atomic_percent": {"Al": 32.0, "La": 3.2, "O": 60.0, "Sc": 4.8}, "how_its_cells_were_made": "The learned potential PET-MAD-S 1.6 cooled 6 melts of about 100 atoms (starting temperature 3000 to 3300 K) at 67 to 73 K/ps, with its pressure corrected to DFT's, to 45% of their starting temperature, and then to 300 K in a few ps. VASP, in r²SCAN+rVV10 without spin, then relaxed each glass's atoms and volume at 0 K. Springs kept the hot anions from pairing. So fast a quench leaves more disorder than a real glass has, and the composition may really crystallise or unmix.", "cell": "Number 4 of 6. One cell's values scatter about the glass's.", "atoms_in_the_cell": {"Al": 32, "La": 4, "O": 60, "Sc": 4}, "structure": {"method": "A learned potential's quench, last relaxed in r²SCAN+rVV10 by our DFT code.", "cubic_cell_side_angstrom": 10.662, "positions_angstrom": {"Al": [[1.93, 9.91, 1.49], [2.99, 0.73, 3.65], [7.3, 0.3, 2.47], [8.8, 9.07, 7.35], [3.42, 4.53, 4.46], [4.78, 10.5, 0.34], [1.76, 5.06, 9.6], [0.09, 7.35, 0.55], [8.41, 1.52, 9.72], [10.58, 1.05, 3.59], [5.16, 1.99, 9.31], [7.91, 6.88, 5.41], [10.16, 3.83, 8.94], [3.64, 8.19, 3.51], [6.07, 10.46, 8.22], [0.5, 3.68, 4.97], [4.8, 7.07, 6.09], [2.23, 5.26, 6.86], [8.27, 2.77, 1.86], [1.29, 8.07, 5.53], [10.26, 1.41, 7.19], [7.47, 5.46, 7.62], [9.23, 5.54, 3.5], [1.3, 6.17, 3.31], [7.92, 0.24, 5.45], [5.04, 6.56, 1.01], [9.12, 8.87, 3.96], [9.91, 10.44, 1.28], [4.41, 4.98, 9.54], [5.36, 10.05, 5.12], [8.33, 3.43, 5.73], [2.22, 0.3, 6.12]], "La": [[2.57, 8.53, 8.76], [1.55, 3.22, 1.51], [5.42, 2.59, 6.33], [7.88, 5.4, 0.21]], "O": [[5.51, 4.82, 0.95], [8.99, 0.2, 6.98], [6.33, 5.76, 8.94], [0.52, 9.03, 0.92], [4.44, 7.92, 7.55], [0.03, 8.39, 4.44], [0.15, 5.32, 4.36], [4.75, 1.63, 0.28], [2.23, 9.27, 6.41], [2.13, 3.88, 5.63], [7.39, 9.04, 8.53], [3.02, 9.76, 2.91], [10.01, 2.89, 6.08], [1.47, 0.74, 4.55], [8.68, 4.4, 2.29], [3.07, 9.96, 0.22], [0.78, 4.64, 8.0], [8.45, 7.14, 3.7], [9.7, 2.17, 8.69], [9.01, 0.02, 10.45], [4.21, 6.79, 10.14], [10.38, 8.6, 7.97], [8.17, 8.79, 5.61], [7.28, 3.83, 7.06], [3.73, 5.72, 5.74], [0.78, 0.55, 1.98], [8.93, 5.05, 8.79], [9.38, 0.04, 4.37], [3.01, 4.32, 10.63], [4.97, 3.55, 8.67], [5.17, 9.59, 9.53], [3.09, 5.43, 8.37], [0.21, 2.78, 3.51], [8.33, 4.98, 4.94], [4.29, 7.19, 2.36], [1.1, 6.76, 9.85], [4.78, 3.54, 4.12], [3.31, 1.94, 2.49], [8.24, 2.91, 0.12], [8.67, 6.74, 7.02], [7.51, 1.99, 5.25], [6.83, 1.23, 9.03], [2.46, 4.85, 3.03], [6.71, 2.07, 2.35], [0.36, 4.13, 10.42], [2.27, 7.36, 4.17], [3.93, 0.52, 5.16], [6.3, 10.19, 1.22], [6.33, 10.56, 6.47], [6.4, 6.43, 6.21], [4.58, 0.96, 7.99], [0.2, 6.36, 1.98], [9.13, 7.43, 10.58], [9.07, 1.23, 2.2], [4.75, 8.42, 4.87], [1.29, 6.77, 6.73], [6.67, 10.43, 4.01], [6.51, 7.41, 0.45], [8.68, 9.44, 2.18], [1.28, 1.09, 7.29]], "Sc": [[5.75, 7.66, 9.04], [5.02, 3.03, 2.04], [7.76, 8.95, 0.21], [10.35, 6.66, 8.1]]}}, "density": {"method": "The volume that VASP's r²SCAN+rVV10 gave after the learned potential's quench.", "known_error": "It was 4% from the measured density (root mean square) in 45 oxide glasses and dense films.", "g_per_cm3": 3.51}, "thermal_conductivity": {"method": "Calculated by the harmonic theory of Allen and Feldman, in r²SCAN+rVV10 without spin, by our plane-wave PAW DFT code. That relaxed the cell's atoms again at its volume, to 0.003 eV/Å, and found its force constants by perturbation theory, at 500 eV and Γ. They were interpolated to 4×4×4 wavevectors, with the long-ranged forces of the Born charges. A mode's diffusivity sums its couplings to the others by the heat flux, and we gave that sum's delta function a Gaussian's standard deviation of 1.4 meV, which is four spacings of the lower half of the modes. The modes have Bose–Einstein statistics, and the structure is frozen at every temperature. Anharmonicity, the long free paths of sound waves, any electrons' heat and a film's interfaces are left out.", "known_error": "It usually reads low, and it failed its check on films. For about 55 bulk oxide glasses at room temperature, it gave a median 0.8 of the measured value, and 0.65 to 1.1 for eight in ten. About a quarter of those were measured as diffusivities, which we multiplied by our own heat capacities. For 19 oxide and nitride films the median was 0.8 too, but that range was 0.5 to 1.6, and it predicted the changes between one laboratory's films no better than assuming none. In–Zn and In–Ga–Zn oxides read 0.45 to 0.75, and no oxide of Hf or Zr could be checked. Other temperatures are nearly unchecked, and the cold values can be much lower still, as Si₃N₄'s was at 100 K.", "cautions": ["Some of these results are doubtful; see the notes after them."], "at_300_k_w_per_m_k": 1.15, "along_x_y_and_z_at_300_k_w_per_m_k": [1.15, 1.22, 1.08], "by_temperature_w_per_m_k": {"100 K": 0.48, "150 K": 0.727, "200 K": 0.913, "250 K": 1.05, "300 K": 1.15, "400 K": 1.28, "500 K": 1.35, "600 K": 1.39}, "notes_on_the_results": {"cautions": ["In this cell, some interpolated modes away from Γ are imaginary, and are left out."]}}, "dielectric_response": {"method": "Perturbation theory in r²SCAN+rVV10 by our DFT code, on a shifted 2×2×2 mesh, with the ions' part from the harmonic modes at Γ. One soft mode can dominate that part in a cell.", "known_error": "These weren't themselves checked against measurements. In 356 oxide cells both constants were a median 2% above those of a method in VASP, whose static constant erred by about 25% against measured oxides. That one was 1.6 to 1.8 times too high for five of nine films with much La or Zr, and only 0.4 to 0.6 of the four highest measured constants, those of Nb₂O₅, SrTa₂O₆, LaLuO₃ and a bismuth borate.", "electronic_dielectric_constant": 3.02, "static_dielectric_constant": 11.4, "mean_born_charges_e": {"Al": 2.72, "La": 3.93, "O": -1.94, "Sc": 3.43}}, "run_times": ["r²SCAN+rVV10 relaxation, perturbation theory with a field and Allen–Feldman sums in our DFT code (100 atoms): 342 s on 16 vCPUs (AMD EPYC)."]}